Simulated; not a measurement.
{"formula": "Ba3V4O13", "space_group": "C2/c", "property": "relaxed structure and ground state", "method": {"name": "RPBE", "program": "dft", "in_general": "The crystal is relaxed with density functional theory in a plane-wave PAW code, using RPBE, a GGA functional, with spin. DFT starts from a learned potential's guess (PET-MAD or PET-OMat) where that lies near the starting structure, and from the starting structure too where the guess goes far. A few collinear magnetic orders are tried wherever a moment survives, and the relaxation keeps the starting symmetry unless such an order lowers it. All this is at 0 K, for perfectly ordered crystals, without zero-point energy, spin–orbit coupling, a Hubbard U or long-range dispersion forces."}, "structure": {"cell": {"a": 15.845, "b": 9.451, "c": 10.54, "beta": 108.35}, "sites": [["Ba", "4e", 0, 0.0918, 0.25], ["Ba", "8f", 0.2032, 0.1988, 0.6886], ["V", "8f", 0.0844, 0.1982, -0.0158], ["V", "8f", 0.1078, 0.4716, 0.3523], ["O", "4e", 0, 0.4043, 0.25], ["O", "8f", 0.0239, 0.1555, 0.5456], ["O", "8f", 0.0944, 0.3886, -0.0448], ["O", "8f", 0.1254, 0.1028, 0.8788], ["O", "8f", 0.1396, 0.1612, 0.1477], ["O", "8f", 0.1643, 0.3342, 0.4397], ["O", "8f", 0.1668, 0.4722, 0.7558]], "relaxed_in": "RPBE", "starting_structure": "a measured one from the Crystallography Open Database", "before_relaxation": {"space_group": "C2/c", "cell": {"a": 16.1, "b": 8.947, "c": 10.173, "beta": 114.39}, "sites": [["Ba", "4e", 0, 0.1186, 0.25], ["Ba", "8f", 0.2056, 0.1639, 0.6982], ["V", "8f", 0.092, 0.1864, 0.0027], ["V", "8f", 0.1147, 0.4885, 0.3688], ["O", "4e", 0, 0.437, 0.25], ["O", "8f", 0.0202, 0.1669, 0.5463], ["O", "8f", 0.1273, 0.3801, 0.0062], ["O", "8f", 0.1277, 0.0811, 0.9004], ["O", "8f", 0.1455, 0.1336, 0.1771], ["O", "8f", 0.1645, 0.3283, 0.4408], ["O", "8f", 0.1674, 0.4442, 0.7731]]}}, "values": {"volume_Å3_per_atom": 18.73, "density_g_per_cm3": 3.65, "formation_energy_eV_per_atom": -2.658, "band_gap_eV": 2.92, "least_direct_gap_eV": 2.96, "magnetic_order": "none"}, "measured": ["The calculation began from the structure of COD 1529972 (Gatehouse et al., Journal of Solid State Chemistry 71, 390, 1987)."], "notes_on_the_results": {"notes": ["Relaxed Ba₃V₄O₁₃: space group C2/c, 40 atoms in the primitive cell, 18.73 Å³ per atom, 3.65 g/cm³", "Neighbours: Ba1 has 11 O at 2.73 to 3.57 Å. Ba2 has 8 O (7 at 2.79 to 2.90 and 1 at 3.54 Å) and 1 V at 3.54 Å [3 more O at 4.14 to 4.22 Å]. V1 and V2 have 4 O at 1.67 to 1.84 Å [VO₄ tetrahedron, angles 106 to 113°]. O1 has 2 V at 1.82 Å (139° apart) and 1 Ba at 2.95 Å. O2 has 1 V at 1.69 Å and 3 Ba (1 at 2.80, 1 at 3.08 and 1 at 3.28 Å). O3 has 2 V at 1.76 and 1.84 Å (150° apart). O4 and O7 have 1 V at 1.67 to 1.71 Å and 2 Ba at 2.73 to 2.90 Å. O5 and O6 have 1 V at 1.68 to 1.70 Å and 3 Ba (2 at 2.81 to 2.87 and 1 at 3.54 to 3.57 Å). The shortest V–V distance is 3.42 Å.", "DFT ends in this structure both from the starting structure and from a learned potential's guess.", "Formation energy: −2.658 eV per atom, from bcc Ba (space group Im-3m), bcc V (space group Im-3m) and O₂ molecules.", "Magnetism: no moments survive from a start with parallel spins.", "Band gap (RPBE): 2.92 eV, indirect, from the zone-boundary point k = (0, 0, 0.5) to the zone-boundary point k = (1, 0, 0). The least direct gap is 2.96 eV, at a point near k = (0.78, 0.06, −0.39). Here k is in the reciprocal axes of the conventional cell."]}, "run_times": {"this_calculation": ["The learned potential PET-OMat, first guess at the structure, which DFT may not use (40 atoms): 14 s on 4 vCPUs (AMD EPYC).", "RPBE single point, 3 runs (40 atoms): from 7 s (16 k-points, spin-polarised) to 16 s (18 k-points, spin-polarised) on 16 vCPUs, summing to 36 s.", "RPBE relaxation, 3 runs (40 atoms): from 9 s (15 k-points, 2 steps) to 30 s (18 k-points, 10 steps) on 16 vCPUs, summing to 50 s.", "RPBE single point with band energies, 2 runs (40 atoms, 18 k-points): 19 s (bands at 37 k-points) and 29 s (bands at 45 k-points) on 16 vCPUs (AMD EPYC).", "Together these used 37 vCPU-minutes."]}}